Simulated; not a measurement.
{"formula": "V4MnIr5", "space_group": "P4/mmm", "property": "relaxed structure and formation energy", "method": {"name": "r²SCAN", "program": "dft", "known_error": "On magnetic metals in our tests, it missed measured formation enthalpies by 0.08 eV per atom and volumes by 2% on average. Its competing phases and elements may have used any of our builds. Put on one zero, their energies agreed within 0.13 meV per atom in nine of ten, but about one magnetic run in fifty ended in another state."}, "notes": ["A learned potential took the relaxation's first steps, and DFT finished it. No distortion of lower symmetry was looked for, except any that an order of spins or orbitals brings, so the crystal may be unstable against one.", "The hull is built from a list of measured and predicted phases of these elements, in the same method. Most of those were relaxed by a learned potential and then loosely by DFT, which in a few left the potential's cell as it was.", "In our tests the cohesive energies of 22 transition metals missed by 0.4 eV per atom on average, and a compound carries its elements' errors in proportion.", "The states at the Fermi level are averaged over about 0.1 eV.", "A label such as V1 counts that element's sites, in the structure's order.", "The formation energy is relative to bcc V, antiferromagnetic δ-Mn (lower in r²SCAN than its usual form) and fcc Ir.", "Our list of phases has no other structure of this formula, so none was compared.", "r²SCAN can give a metal moments that are too large, or that the real one lacks, and can choose the wrong order."], "structure": {"cell": {"a": 2.775, "c": 17.938}, "sites": [["V", "2g", 0, 0, 0.1989], ["V", "2g", 0, 0, 0.3999], ["Mn", "1a", 0, 0, 0], ["Ir", "1d", 0.5, 0.5, 0.5], ["Ir", "2h", 0.5, 0.5, 0.1044], ["Ir", "2h", 0.5, 0.5, 0.3004]], "relaxed_in": "r²SCAN", "before_relaxation": {"source": "a calculated one from the Alexandria database", "space_group": "P4/mmm", "cell": {"a": 2.755, "c": 18.327}, "sites": [["V", "2g", 0, 0, 0.1992], ["V", "2g", 0, 0, 0.3998], ["Mn", "1a", 0, 0, 0], ["Ir", "1d", 0.5, 0.5, 0.5], ["Ir", "2h", 0.5, 0.5, 0.1001], ["Ir", "2h", 0.5, 0.5, 0.2994]]}}, "values": {"formation_energy_eV_per_atom": -0.544, "energy_above_hull_meV_per_atom": 35, "cohesive_energy_eV_per_atom": 6.3, "band_gap_eV": 0.0, "states_at_fermi_level_per_eV_per_atom": 0.75, "unenhanced_sommerfeld_coefficient_mJ_per_K2_per_mol_of_atoms": 1.76, "density_g_per_cm3": 14.66, "volume_Å3_per_atom": 13.82, "magnetic_order": "ferrimagnetic", "kind_of_order_is_decided_in_this_method": true, "net_moment_μB_per_formula_unit": 2.95, "formation_energy_with_spin_orbit_eV_per_atom": -0.542, "band_gap_with_spin_orbit_eV": 0.0, "states_at_fermi_level_with_spin_orbit_per_eV_per_atom": 0.76, "dimensions_of_bonding": 3, "is_polar": false, "nearest_neighbours_Å": {"V–Ir": 2.59, "Mn–Ir": 2.71}, "neighbours": {"V1": "8 Ir (4 at 2.59 and 4 at 2.68 Å) and 4 V at 2.78 Å [cuboctahedron]", "V2": "8 Ir (4 at 2.65 and 4 at 2.66 Å) and 4 V at 2.78 Å [cuboctahedron]", "Mn": "8 Ir at 2.71 Å and 4 Mn at 2.78 Å [cuboctahedron]", "Ir1": "8 V at 2.66 Å and 4 Ir at 2.78 Å [cuboctahedron]", "Ir2": "4 V at 2.59 Å, 4 Mn at 2.71 Å and 4 Ir at 2.78 Å [cuboctahedron]", "Ir3": "8 V (4 at 2.65 and 4 at 2.68 Å) and 4 Ir at 2.78 Å [cuboctahedron]"}, "shortest_distances_of_other_pairs_Å": {"V–Mn": 3.57}, "lowest_mixture_of_other_formulas": [{"formula": "VIr", "space_group": "Cmmm", "share_of_atoms": 0.8, "formation_energy_eV_per_atom": -0.605, "structure_is_from": "the Materials Project"}, {"formula": "MnIr", "space_group": "P4/mmm", "share_of_atoms": 0.2, "formation_energy_eV_per_atom": -0.471, "structure_is_by_analogy": true}], "energy_above_that_mixture_meV_per_atom": 35}, "notes_on_the_results": {"notes": ["The values with spin–orbit coupling rest on a further run, with no atom moved and the spins started along c. All the others leave it out. The coupling's change in the states at the Fermi level is only rough, above all near a band's edge, since its tetrahedra aren't corrected for the bands' curvature."]}, "run_times": {"relaxation_and_ground_state": ["The learned potential PET-OMat, first guess at the structure, which DFT may not use (10 atoms): 17 s on 4 vCPUs (AMD EPYC).", "r²SCAN single point, 5 runs (10 atoms, spin-polarised): from 15 s (64 k-points) to 62 s (512 k-points, light settings) on 4 vCPUs (AMD EPYC), summing to 2.8 min.", "r²SCAN single point, 10 runs (spin-polarised): from 15 s (10 atoms, 800 k-points, light settings) to 2.7 min (40 atoms, 200 k-points, light settings) on 16 vCPUs, summing to 9.9 min.", "r²SCAN relaxation, 5 runs (spin-polarised): from 36 s (10 atoms, 288 k-points, 7 steps) to 3.2 min (40 atoms, 200 k-points, 6 steps) on 16 vCPUs (AMD EPYC), summing to 6.3 min.", "r²SCAN single point, 3 runs (20 atoms, spin-polarised, light settings): from 31 s (196 k-points) to 77 s (200 k-points) on 16 vCPUs (AMD EPYC), summing to 3.0 min.", "r²SCAN single point, 2 runs (20 atoms, spin-polarised): 61 s (196 k-points, light settings) and 5.1 min (324 k-points) on 4 vCPUs (Intel Xeon).", "r²SCAN relaxation, 3 runs (20 atoms, spin-polarised): from 2.2 min (196 k-points, 5 steps) to 4.8 min (324 k-points, 4 steps) on 4 vCPUs (Intel Xeon), summing to 12 min.", "r²SCAN single point with band energies (20 atoms, 324 k-points, bands at 111 k-points, spin-polarised): 6.9 min on 4 vCPUs (Intel Xeon).", "r²SCAN single point with density of states (20 atoms, 98 k-points, 784-point k-mesh for the density of states, spin-polarised): 3.3 min on 4 vCPUs (Intel Xeon).", "r²SCAN+SOC single point with density of states (20 atoms, 98 k-points, 784-point k-mesh for the density of states): 12 min on 16 vCPUs (Intel Xeon).", "Together these used 10 vCPU-hours."]}}